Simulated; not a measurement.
{"formula": "KBi2SbO6", "space_group": "R3", "property": "spin–orbit splittings at the band edges", "method": {"name": "r²SCAN with spin–orbit coupling", "program": "dft", "known_error": "In our tests on 11 semiconductors with no atom heavier than tellurium, r²SCAN's split-off energies were typically 5% under the measured ones (in Carrier and Wei, arXiv:cond-mat/0403409), while its gaps are usually too narrow, and its spin splittings have had only one test against measurement (Sakano et al., arXiv:1205.3005)."}, "notes": ["The bands, and so the gap, were made self-consistent with spin–orbit coupling, with no atom moved.", "Coordinates of k are in the reciprocal axes of the conventional cell.", "The remaining notes are on the crystal's structure and ground state.", "With spin–orbit coupling a gap in r²SCAN is usually too narrow, so it needn't be nearer the real one than the gap without."], "values": {"r²SCAN_gap_without_the_coupling_eV": 3.13, "r²SCAN_gap_with_the_coupling_eV": 2.45, "valence_top_at": "near k = (0.04, 0.04, 0)", "conduction_bottom_at": "near k = (0.64, −0.45, 0.77)", "valence_spin_splitting_meV": 24, "valence_spin_splitting_coefficient_α_eV_Å": 0.14, "conduction_spin_splitting_meV": 550}, "structure": {"cell": {"a": 5.966, "c": 15.323}, "sites": [["K", "3a", 0, 0, 0], ["Bi", "3a", 0, 0, 0.2222], ["Bi", "3a", 0, 0, 0.7298], ["Sb", "3a", 0, 0, 0.5249], ["O", "9b", 0.0612, 0.363, 0.1284], ["O", "9b", 0.1006, 0.7039, 0.2823]], "relaxed_in": "r²SCAN", "starting_structure": "a calculated one from the Alexandria database"}, "ground_state": {"method": "r²SCAN", "program": "dft", "energy_above_hull_meV_per_atom": 80, "magnetic_order": "none"}, "notes_on_the_results": {"notes": ["Without the coupling, neither edge is a threefold level that lies clear of the other bands, so no split-off energy is given.", "Spins at the valence edge: the band's two branches lie 24 meV apart. The edge lies 0.088 Å⁻¹ from Γ, where time reversal makes them meet, and 4.7 meV higher than the band there. Near Γ they part by 2αk, with a linear coefficient α of 0.14 eV Å across [0 0 1] and next to nothing along it. The spins mix Rashba's pattern with a radial one. Their component along any one axis makes up at most 50% of their squared length, with each direction of k weighted by its splitting squared. Rashba's pattern makes up 82% of the spins' squared length, with the same weights.", "Spins at the conduction edge: the band's two branches lie 550 meV apart. The edge is a valley away from the k-points at which time reversal makes them meet, so it has no linear coefficient. Of such points the band comes nearest to the edge at the zone-boundary point k = (0, 0.5, 1), 227 meV higher, near which its branches part by 2αk, with α of 1.75 eV Å roughly along [3 −3 1], 1.44 roughly along [1 1 0], and 0.22 at right angles to both.", "The remaining notes are on the crystal's structure and ground state.", "Without spin–orbit coupling, a wide gap in r²SCAN of an oxide of Bi is typically within about 10% of the measured edge of absorption."]}, "run_times": {"this_property": ["r²SCAN+SOC single point with band energies (10 atoms, 4×4×4 k-mesh, with a search for the band edges over many further k-points): 18 s on 16 vCPUs (Intel Xeon)."]}}